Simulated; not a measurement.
{"formula": "Tl2YNpSe4", "space_group": "P2/m", "property": "refractive index and optical absorption", "method": {"name": "r²SCAN+rVV10 by independent particles, moved to HSE06's gap, without excitons, local fields, phonons or spin–orbit coupling", "program": "dft", "known_error": "We have no test on magnets, and in our tests on 54 other crystals with direct gaps over 1.2 eV, it missed the refractive index measured below the gap by 3% on average."}, "notes": ["In a magnet one shift for all transitions is crude, and those within an ion's own shell, which colour many such crystals, are missing. With Tl and Np, spin–orbit coupling could lower the edge by anything from almost nothing to about 1.2 eV, and no value from this spectrum is corrected for that. If p, d or f levels of Tl and Np form a band edge, spin–orbit coupling mixes them, which can brighten a weak or forbidden transition, though not one that parity forbids, and can shrink the spread between polarisations. r²SCAN+rVV10 misplaces the f levels of Np, so the transitions from or to them are unreliable.", "Spin–orbit coupling, which is left out, splits a partly filled f shell, and may change the gap and this spectrum markedly.", "The onsets share the error of HSE06's gap. We have no test on such magnets, and in our tests on four magnetic dioxides of actinides HSE06 missed the measured gap by 0.3 eV on average.", "The remaining notes are on the crystal's structure and ground state.", "A partly filled 5f shell has several states in r²SCAN, and a calculation can end in one that is up to 0.1 eV per atom above the lowest, with another gap and another ranking of the magnetic orders.", "The ground state's moments on neptunium are the spins alone, without the orbital moments that spin–orbit coupling brings. The real moments on neptunium, and their order, may be quite different, or they may vanish.", "r²SCAN puts the filled 5f levels of neptunium too high and the empty ones too low, so the real gap may be much wider than r²SCAN's.", "With spin–orbit coupling a gap in r²SCAN+rVV10 is usually too narrow, so it needn't be nearer the real one than the gap without.", "r²SCAN+rVV10 can choose the wrong magnetic order, or give one to a crystal that really has none."], "caution": "Some of these results are doubtful; see the notes after them.", "structure": {"cell": {"a": 7.291, "b": 4.202, "c": 8.03, "beta": 107.56}, "sites": [["Tl", "1a", 0, 0, 0], ["Tl", "1e", 0.5, 0.5, 0], ["Y", "1f", 0, 0.5, 0.5], ["Np", "1g", 0.5, 0, 0.5], ["Se", "2m", 0.2301, 0, 0.707], ["Se", "2n", 0.2575, 0.5, 0.2908]], "relaxed_in": "r²SCAN+rVV10", "starting_structure": "a calculated one from the Alexandria database"}, "values": {"refractive_index_at_long_wavelengths": 2.74, "electronic_permittivity": 7.51, "refractive_index_at_589_nm": 2.89, "refractive_index_at_589_nm_by_polarisation": {"along b": 2.67, "perpendicular to the ab plane": 2.91, "along a": 3.1}, "birefringence_at_long_wavelengths": 0.11, "birefringence_at_589_nm": 0.429, "abbe_number": null, "onset_of_direct_absorption_at_1_per_μm_eV": 1.84, "onset_above_band_gap_eV": 0.01, "onset_of_direct_absorption_at_10_per_μm_eV": 2.5, "direct_absorption_at_589_nm_per_μm": 2.5, "efficiency_of_an_ideal_solar_cell_0.5_μm_thick_by_direct_absorption_percent": 24.3}, "ground_state": {"method": "r²SCAN+rVV10", "program": "dft", "energy_above_hull_meV_per_atom": 3, "magnetic_order": "antiferromagnetic"}, "notes_on_the_results": {"notes": ["Every transition is moved up by 0.76 eV, which makes the least direct gap 1.84 eV, as in HSE06. That is also its band gap.", "The transition across r²SCAN+rVV10's least direct gap is weak: its Kane energy 2|p|²/m is 0.87 eV, as a mean over polarisations. The first transition at that point whose mean Kane energy is 1 eV or more lies 2.06 eV higher.", "Some polarisation reaches 1 per μm at 1.84 eV, and at 2.52 eV all of them do, a spread of 0.68 eV. The first polarisation lies along b and the last nearly perpendicular to the ab plane, 90° apart.", "Up to 9 eV, the mean ε₂, smoothed by 0.1 eV, has peaks of 1.6 at 2.0 eV, 3.5 at 2.6 eV and 15 at 4.9 eV.", "Light of 589 nm lies above the direct gap, so the index there is the real part of a complex one, which we haven't tested and which can change fast with the wavelength. The mean index rises by 0.1351 from 656 to 486 nm, for an Abbe number of 14.0, which doesn't count, since the crystal absorbs at or near those wavelengths.", "Sunlight (AM1.5G) offers 18.6 mA/cm² above the band gap of 1.84 eV, of which a film 500 nm thick on a mirror, with no reflection at its front, absorbs 17.2. With only the radiative loss of a perfect absorber with that gap, a film's efficiency would be 24.3%."]}, "run_times": {"this_property": ["HSE06 single point with band energies, 2 runs (16 atoms, 18 k-points, bands at 7 k-points, spin-polarised): 11 to 16 min each on 16 vCPUs.", "PBEsol+U single point, 2 runs (16 atoms, 6 k-points, spin-polarised): 8 s to 3.3 min each on 4 vCPUs.", "PBEsol+U search for the lowest filling of the orbitals (16 atoms, 6 k-points, spin-polarised, light settings): 2.6 min on 4 vCPUs (Intel Xeon).", "r²SCAN+rVV10 single point with independent-particle optics, 2 runs (16 atoms, 84 k-points, spin-polarised): 1.9 min (1 k-point for the optics, 60 empty bands) and 35 min (117 empty bands, k·p interpolation between the k-points) on 16 vCPUs (Intel Xeon).", "Together these used 17 vCPU-hours."]}}